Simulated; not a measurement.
{"film": "Mo", "face": "Mo(110)", "precursor": "MoO2I2", "co_reactants": ["(CH3)2NNH2"], "about": "A calculated cycle of thermal atomic layer deposition (ALD), in growth on one face of the film itself, so it says nothing of nucleation on another material. Its values are calculated, and use a measurement only where they say so. The precursor and the process may never have been tried, and volatility wasn't calculated. * marks an adsorbed species, (g) a gas and (s) a solid. Formulas show which atoms are joined, and no multiple bonds.", "caveat": "In rev-vdW-DF2's tests of this slab with Cl, CO and an adatom, a finer k-mesh than the energies' moved an energy of adsorption by up to 0.03 eV (1.5%), a wider cell (where the site was the same) by 0.02 eV (0.8%), and more held layers by 0.02 eV (0.9%), where the percentages are of those energies' mean size.", "series": ["Thermal ALD on Mo(110) with (CH3)2NNH2, in which the metal's precursor changes", "Thermal ALD on Mo(110) from MoO2I2, in which the co-reactant changes", "Thermal ALD from MoO2I2 and (CH3)2NNH2, in which the film or its face changes"], "conditions": "MoO2I2 at 10 Pa for 2 s, then (CH3)2NNH2 at 100 Pa for 10 s, each followed by 5 s in vacuum.", "method": {"slab": "The slab was cut from the crystal at rev-vdW-DF2's lattice (a = 3.149 Å), and is 6.7 Å thick, with its lowest 50% of atoms held.", "dft": "Plane-wave PAW DFT in our DFT code. Each adsorbed fragment and each step was calculated alone on a slab about 11 to 14 Å wide. Learned potentials proposed poses and paths, and rev-vdW-DF2 gave the structures and the adsorbates' harmonic vibrations. r²SCAN+rVV10, optB88-vdW and RPBE are single points on those. optB88-vdW is close kin to rev-vdW-DF2, so their agreement shows little. RPBE has no dispersion, and can leave a molecule unbound on those structures, which acts as a false barrier to its landing, so its kinetics means little for bulky precursors.", "network": "The steps were listed by rule: the loss of each ligand, the scissions of small fragments, chosen transfers of H and of ligands, and the ways to volatile products. A step outside that list may be faster. A metal complex or silane that any of our cycles doses is taken only in the pose in which it lands, even where a step makes it on the face. Some have a form that is lower by 0.2 to about 2 eV, so such a step can be far too slow. A larger ligand breaks down only by the one or two routes that a rough search with the learned potential PET-MAD found easiest, and takes H in one order. That choice matters: for one Ru precursor, adding other cycles' carbon fragments cut the growth 7 to 600 times, and the precursor's own deposition thousands of times.", "rates": "Harmonic transition-state theory, on the adsorbates' own modes less a saddle's lowest, with those under 50 cm⁻¹ raised to that, and ideal gases with their full entropy. There's no tunnelling, and equivalent paths count once. Diffusion and a molecule's landing in its adsorbed state are assumed to have no barrier. An atom joins or leaves a solid, with no barrier, as a bare adatom. On a flat face a lone one usually lies well above the solid, so the last ligand may leave more easily at a real step or island. A metal atom can also do so with one of the face's O, as at a kink, and in a further run with one halogen. Either can give etching, which may or may not be real. Where DFT's layers of a compound film's own elements, or of Al or Zn, gather into islands, atoms also pass straight between those and the solids, which can speed etching as well as growth, though a step's values are a lone adatom's. Other atoms first have to leave theirs.", "simulation": "Our own mean-field rate equations, with 15 sites a nm² and nothing fitted to measurements, ran from the clean face for up to 100 cycles. Residues can go on building up for thousands, so even a growth that isn't marked as still changing may later fall, or stop. By-products never return, one with a metal, Si or B but no C or H leaves no faster than its vapour pressure in that functional allows (where it isn't also a reactant, and the calculated solids and 100 Pa of O2 can make it up; RPBE's is often many powers of ten above the others', and can give false etching), and the face keeps its structure. In a cycle, residues stay on top and block the face, and a solid that their chemical potentials favour is only noted. The precursor was also run by itself, on the steps that all its cycles on this face share, and once more with its metal's carbides, nitrides, oxides and phosphides free to grow and one atomic layer of the film within reach. Any carbon of its own can also become graphite, with no barrier, in a third such run, and in no other. In those three its own O, and its N except on a nitride, are crowded as its other fragments are. No other solid has a surface of its own, so the model can miss the growth of an oxide that ends a real window. The cycles ended sooner only where they repeated exactly, or were very slow to integrate. Any others are marked as still changing if their deposit varied by over 5% plus 0.005 atoms a nm² in the last 30, unless they swing. A swing's mean can depend on the time steps. Bare foreign adatoms that are under 1e-20 a site name no solid, unless the face also holds islands of them, or bare carbon chains. A gas whose solids weren't calculated is assumed to have another halide's vapour pressure: MoOI4 takes MoOBr4's. In rev-vdW-DF2 at 300 °C, 37 pairs of one metal's like chlorides, bromides and iodides, of which at least one was under 100 Pa, differed by a mean 0.8 powers of ten (6% of the free energy of vaporisation), and Mo's and Rh's fluorides by up to 4.", "crowding": "A fragment's binding weakens as in DFT's layers of it, or of one with the same two or more atoms other than H, and steeply beyond the densest, which a small cell can make too sharp for a large ligand. Any other, and NH3, is raised by the layer's spreading pressure times its van der Waals footprint, and if it's volatile by at most its binding. Any attraction in DFT's layers is left out, unless single atoms gather into islands. A gas with a calculated vapour pressure counts as volatile above 1e-4 Pa, a sharp switch that can itself start or stop the growth. Only this cycle's own layers lend their curves, so another cycle on this face may crowd the same fragment differently. A molecule that may lie on top of the layer takes almost no room, so one that evaporates slowly can pile up past a layer. A metal complex's saddle is raised as its reactants are, and any other by the mean of its two sides. There are no hydrogen bonds between unlike species, so NH3 and H2O are hindered too much. In 5678 of our rev-vdW-DF2 calculations of a fragment or a saddle in a layer of another, made after this rule was chosen, the mean rise was 0.52 eV, and 0.80 eV by this rule, whose mean error was 0.50 eV (77% of the rises' mean size). 40% of those layers were of O, CO, Cl or F, and 75% on pure metals. A full layer can jam, since a step's products need their whole size in it, which can give a false lack of growth. Growth can be very sensitive to those sizes: making one residue 7% smaller cut one cycle's a hundredfold, and giving fragments that differ only in H their own sizes, in place of one, moved some onsets by over 200 K, in several functionals alike. The model also assumes that H crowds only H, that bare metal atoms crowd only each other, that a co-reactant's own O, N, halogen, Si, B, Al or Zn species crowd only each other (but for O beside a halide or oxide precursor), and that all the rest crowd each other. In DFT's layers those groups do crowd each other. The assumption stands in for a real layer's defects and for reactions on top of it, so the groups' amounts can add up to more than a real face holds. One further run has a single group. Where a layer was calculated in two cells, and its lone fragment binds more strongly in the wider one than in the narrower, that gain is left out, as is any smaller repulsion."}, "checks_against_measurements": ["This model missed our pass mark against published processes (70% of each outcome right, and temperatures within 50 K, better than guessing their median and 75% in order). So did an earlier version, whose cases guided its changes. It ran at its own doses, on flat faces, and is fitted to no case, but wasn't built blind to any. Growth counted, self-limited or not, at any temperature that the paper tried, unless one foreign solid stayed favoured. The figures are rev-vdW-DF2's. Its new cases are too few for a pass. Of 6 processes that grew the metal, it grew it in 3, but all of those are just old cases with one more dose. In 6 that grew an oxide or a nitride, it grew no metal, but nothing else either. For 7 precursors, its temperatures of decomposition were a mean 219 K from the published ones (42% of the absolute temperature; +162 K with its sign), or 120 K (23%; +40 K) if their carbon can become graphite, against 85 K for guessing their median. Many of the published ones are only upper bounds, and one is disputed. On the old cases, which are no test of the changes, it grew the metal in 19 of the 24 that did (RPBE in 4, and rev-vdW-DF2 in 2 if every adsorbate crowds every other), and wrongly in 3 of the 11 that didn't. It was off by 78 K (16%; +58 K) in 18 lowest reported temperatures of growth, against 47 K for guessing, and by 267 K (50%; +255 K) in 8 of decomposition, or 126 K (24%; +37 K) with graphite, against 86 K. Temperatures outside 50 to 650 °C count as those ends, and without graphite 9 of the 15 precursors didn't decompose below 650 °C. Most of the processes that grew the metal burn the ligands of Ru, Rh or Ir, and none confirms the model's growth from a chloride, or of a silicide or an aluminide.", "Against the tabulated enthalpies of 26 whole reactions of 12 precursors (halides, carbonyls and RuO₄), for each molecule of precursor, the mean absolute error was 1.57 eV (47% of the mean size) in rev-vdW-DF2, 1.59 (47%) in r²SCAN+rVV10, 1.94 (57%) in optB88-vdW and 1.76 (52%) in RPBE. Every one was too far uphill in every method, so the methods' spread doesn't show this error. VASP repeated three of them in all but RPBE, and was a further 0.05 to 0.36 eV uphill (2% to 13% of the error). In rev-vdW-DF2, 93 differences between them of over 0.3 eV (5.1 on average) were 15% off, and 95% had the right sign. So rev-vdW-DF2 missed our pass mark (0.5 eV and 15%). For 3 that burn two precursors' ligands, the mean absolute error was 5.53 eV (8.9% of the mean size) in rev-vdW-DF2, 4.46 (7.1%) in r²SCAN+rVV10, 5.67 (9.1%) in optB88-vdW and 4.88 (7.8%) in RPBE. So rev-vdW-DF2 missed our pass mark (the same).", "Against 15 barriers of small molecules on Ru, Rh, Ir and NiAl, derived from measurements (three are those of functionals that match molecular beams, one of them RPBE), the mean absolute error was 0.41 eV (46% of the mean size) in rev-vdW-DF2, 0.50 (55%) in r²SCAN+rVV10, 0.35 (39%) in optB88-vdW and 0.16 (18%) in RPBE. On average rev-vdW-DF2 put the 7 from the gas 0.56 eV (77%) too low, the 5 splittings on the surface 0.29 eV (31%) too low and the 3 recombinations 0.28 eV (22%) too high. In rev-vdW-DF2, 29 differences between them of over 0.2 eV (0.87 on average) were 58% off, and 86% had the right sign. So rev-vdW-DF2 missed our pass mark (0.2 eV and 25%, with differences under 50% off and 85% right in sign). RPBE met it. Trends between faces are barely tested. No measured case had a halogen, a precursor or a large ligand, or was on Mo or a silicide.", "Against 9 binding energies of H, O and small molecules on Ru, Rh and Ir, derived from measurements, the mean absolute error was 0.33 eV (29% of the mean size) in rev-vdW-DF2, 0.49 (43%) in r²SCAN+rVV10, 0.33 (29%) in optB88-vdW and 0.29 (25%) in RPBE. In rev-vdW-DF2, all of them were too strong. RPBE's error is mostly that of NH₃ and two alkanes, which it binds too weakly or not at all. In rev-vdW-DF2, 7 differences between them of over 0.2 eV (0.61 on average) were 25% off, and 100% had the right sign. So rev-vdW-DF2 missed our pass mark (0.2 eV and 25%, with differences under 50% off and 85% right in sign). Trends between faces are barely tested. No measured case had a halogen, a precursor or a large ligand, or was on Mo or a compound."], "this_network": {"fragments": 86, "steps": {"with a saddle": 160, "with no saddle on their lowest proposed path": 3, "with an estimated top": 5, "dropped, since a fragment of theirs falls apart by itself": 4, "left out for want of a value": 2}, "layers": 17, "left_out": ["MoI* + H* → Mo* + HI*", "NH3* + I* → NH2* + HI*"]}, "how_steps_are_given": "Each functional's list is the reaction energy and the barrier (electronic, in eV), and log10 of the rate constant per second at 200, 300 and 400 °C. All are for the bare face, and count from reactants that lie apart, so crowding changes them. A rate is the constant times each reactant's coverage, and a landing's is for one site at its dose's pressure. The bonds and the prefactor are rev-vdW-DF2's, and the prefactor goes with the electronic barrier at 300 °C. The lists of fastest steps rank only scissions, chosen transfers and desorption, and not additions or most other reverse steps, which may be faster.", "cycle": {"simulation": "rev-vdW-DF2's at 400 °C", "outcome": "no growth of Mo, with solid MoO2 favoured", "route": "A closed route for one unit of film, which doesn't run at any useful rate. It's pieced together from the commonest steps in any of that simulation's cycles, with a preference for taking up a co-reactant and for ordinary by-products.", "net": {"reaction": "MoO2I2(g) + 3/8 (CH3)2NNH2(g) → Mo(s) + 3/4 CO2(g) + 3/8 N2(g) + 1/2 H2O(g) + 2 HI(g)", "electronic energy, and free energy at 200, 300 and 400 °C with each gas at 1 bar, in eV": {"rev-vdW-DF2": [1.42, -0.24, -0.53, -0.82], "r²SCAN+rVV10": [1.49, -0.46, -0.75], "optB88-vdW": [1.63, -0.03, -0.32, -0.61], "RPBE": [1.48, -0.18, -0.47, -0.76]}, "by_other_methods": {"about": "Enthalpy at 298 K, partly from measurement. The gases and the solid's free atoms are in each method, in Gaussians, with rev-vdW-DF2's vibrations. The atoms condense by their elements' measured enthalpies of sublimation (CRC Handbook, 2000), and a compound forms from its elements in rev-vdW-DF2. It has no spin–orbit coupling, whose lowering of a heavy atom would put deposition further downhill. No rate or simulation uses it. Against the tabulated enthalpies of 12 reductions of gaseous halides and oxides by H₂, the mean absolute error was 0.46 eV (20% of the mean size) in ωB97M-V, 0.55 (23%) in ωB97M(2) and 0.35 (15%) in CCSD(T). So ωB97M-V missed our pass mark (0.5 eV and 15%). On the 26 reactions by which the slabs' methods were checked, the mean absolute error was 0.72 eV (21% of the mean size) in ωB97M-V, 0.85 (25%) in ωB97M(2) and 0.32 (9.4%) in CCSD(T). On the 3 that burn ligands, the mean absolute error was 1.68 eV (2.7% of the mean size) in ωB97M-V, 1.68 (2.7%) in ωB97M(2) and 0.32 (2.1%) in CCSD(T) (on the 1 that gave a value). No scored case had Rh or Ir.", "enthalpy_at_25_°C_eV": {"CCSD(T)": -0.09, "ωB97M-V": -0.72, "ωB97M(2)": 0.4}}}, "doses": [{"dose": "MoO2I2", "sum": "MoO2I2(g) + 2 H* → Mo(s) + 2 HI(g) + 2 O*", "steps": [{"step": "MoO2I2(g) → MoO2I2*", "rev-vdW-DF2": [-6.28, 0.0, 3.6, 3.6, 3.5], "r²SCAN+rVV10": [-7.0, 0.0, 3.6, 3.6, 3.5], "optB88-vdW": [-6.14, 0.0, 3.6, 3.6, 3.5], "RPBE": [-4.01, 0.0, 3.6, 3.6, 3.5]}, {"step": "MoO2I2* → MoO2I* + I*", "rev-vdW-DF2": [-0.36, 0.35, 9.0, 9.6, 10.1], "r²SCAN+rVV10": [-0.3, 0.39, 8.6, 9.3, 9.8], "optB88-vdW": [-0.38, 0.29, 9.6, 10.2, 10.5], "RPBE": [-0.38, 0.33, 9.2, 9.8, 10.3], "bonds_at_the_saddle": "Mo–I 3.85 Å", "log10_prefactor": 12.7}, {"step": "MoO2I* → MoO2* + I*", "rev-vdW-DF2": [-0.18, 0.1, 11.1, 11.3, 11.4], "r²SCAN+rVV10": [-0.19, 0.12, 10.9, 11.1, 11.3], "optB88-vdW": [-0.18, 0.08, 11.4, 11.5, 11.6], "RPBE": [-0.21, 0.06, 11.5, 11.6, 11.7], "bonds_at_the_saddle": "Mo–I 4.12 Å", "log10_prefactor": 12.2}, {"step": "MoO2* → MoO* + O*", "rev-vdW-DF2": [0.02, 10.8, 11.1, 11.3], "r²SCAN+rVV10": [-0.01, 10.8, 11.1, 11.3], "optB88-vdW": [-0.01, 0.15, 11.0, 11.3, 11.5], "RPBE": [-0.07, 0.07, 11.8, 11.9, 12.0], "bonds_at_the_saddle": "Mo–O 3.15 Å", "log10_prefactor": 12.6}, {"step": "MoO* → Mo(s) + O*, as at a kink, with no saddle by assumption", "reaction_energy_eV": {"rev-vdW-DF2": -1.58, "r²SCAN+rVV10": -1.63, "optB88-vdW": -1.51, "RPBE": -1.52}}, {"step": "H* + O* → OH*", "times": "2", "rev-vdW-DF2": [1.12, 1.76, -4.9, -1.6, 0.7], "r²SCAN+rVV10": [1.17, 1.86, -5.9, -2.5, 0.0], "optB88-vdW": [1.12, 1.82, -5.4, -2.1, 0.3], "RPBE": [1.11, 1.74, -4.6, -1.4, 0.8], "bonds_at_the_saddle": "O–H 1.16 Å", "log10_prefactor": 13.9}, {"step": "OH* + I* → HI* + O*", "times": "2", "rev-vdW-DF2": [1.33, 1.43, -0.7, 1.7, 3.4], "r²SCAN+rVV10": [1.49, 1.59, -2.4, 0.3, 2.2], "optB88-vdW": [1.32, 1.44, -0.8, 1.6, 3.3], "RPBE": [1.26, 1.45, -0.9, 1.5, 3.2], "bonds_at_the_saddle": "I–H 1.75 Å, H–O 1.74 Å", "log10_prefactor": 14.3}, {"step": "HI* → HI(g)", "times": "2", "rev-vdW-DF2": [0.91, 0.91, 5.8, 7.4, 8.5], "r²SCAN+rVV10": [1.01, 1.01, 4.8, 6.6, 7.8], "optB88-vdW": [0.89, 0.89, 6.1, 7.6, 8.7], "RPBE": [0.32, 0.32, 12.2, 12.6, 12.9], "log10_prefactor": 15.4}]}, {"dose": "(CH3)2NNH2", "sum": "3/8 (CH3)2NNH2(g) + 2 O* → 3/4 CO2(g) + 3/8 N2(g) + 1/2 H2O(g) + 2 H*", "steps": [{"step": "(CH3)2NNH2(g) → (CH3)2NNH2*", "times": "3/8", "rev-vdW-DF2": [-1.78, 0.0, 5.0, 5.0, 4.9], "r²SCAN+rVV10": [-1.97, 0.0, 5.0, 5.0, 4.9], "optB88-vdW": [-1.8, 0.0, 5.0, 5.0, 4.9], "RPBE": [-0.61, 0.0, 5.0, 4.8, 4.2]}, {"step": "(CH3)2NNH2* → N(CH3)2* + NH2*", "times": "3/8", "rev-vdW-DF2": [-2.32, 0.34, 10.8, 11.3, 11.7], "r²SCAN+rVV10": [-2.42, 0.45, 9.6, 10.3, 10.8], "optB88-vdW": [-2.35, 0.29, 11.3, 11.7, 12.0], "RPBE": [-2.22, 0.32, 10.9, 11.4, 11.8], "bonds_at_the_saddle": "N–N 1.84 Å", "log10_prefactor": 14.3}, {"step": "N(CH3)2* → CH3NCH2* + H*", "times": "3/8", "rev-vdW-DF2": [-0.8, 0.67, 7.1, 8.1, 8.8], "r²SCAN+rVV10": [-0.91, 0.65, 7.3, 8.3, 8.9], "optB88-vdW": [-0.7, 0.78, 5.9, 7.1, 8.0], "RPBE": [-0.68, 0.76, 6.1, 7.3, 8.1], "bonds_at_the_saddle": "C–H 1.40 Å", "log10_prefactor": 14.0}, {"step": "CH3NCH2* → CH3NCH* + H*", "times": "3/8", "rev-vdW-DF2": [-0.65, 0.35, 10.7, 11.2, 11.5], "r²SCAN+rVV10": [-0.75, 0.35, 10.7, 11.2, 11.5], "optB88-vdW": [-0.62, 0.38, 10.4, 10.9, 11.3], "RPBE": [-0.59, 0.38, 10.4, 10.9, 11.3], "bonds_at_the_saddle": "C–H 1.55 Å", "log10_prefactor": 14.3}, {"step": "CH3NCH* → CH3N* + CH*", "times": "3/8", "rev-vdW-DF2": [-1.0, 0.79, 5.2, 6.6, 7.6], "r²SCAN+rVV10": [-1.09, 0.85, 4.6, 6.1, 7.2], "optB88-vdW": [-1.04, 0.75, 5.6, 7.0, 7.9], "RPBE": [-1.05, 0.79, 5.2, 6.6, 7.6], "bonds_at_the_saddle": "C–N 1.96 Å", "log10_prefactor": 13.5}, {"step": "CH3N* → CH2N* + H*", "times": "3/8", "rev-vdW-DF2": [0.48, 8.4, 9.0, 9.5], "r²SCAN+rVV10": [-0.22, 0.47, 8.4, 9.0, 9.5], "optB88-vdW": [-0.12, 0.54, 7.6, 8.4, 9.0], "RPBE": [-0.05, 0.58, 7.2, 8.1, 8.7], "bonds_at_the_saddle": "C–H 1.56 Å", "log10_prefactor": 13.2}, {"step": "CH2N* → HCN* + H*", "times": "3/8", "rev-vdW-DF2": [-0.71, 0.38, 10.4, 10.9, 11.2], "r²SCAN+rVV10": [-0.86, 0.31, 11.2, 11.5, 11.8], "optB88-vdW": [-0.62, 0.48, 9.3, 10.0, 10.5], "RPBE": [-0.59, 0.49, 9.3, 9.9, 10.4], "bonds_at_the_saddle": "C–H 1.35 Å", "log10_prefactor": 14.2}, {"step": "HCN* → CH* + N*", "times": "3/8", "rev-vdW-DF2": [-0.62, 1.02, 2.8, 4.7, 6.0], "r²SCAN+rVV10": [-0.73, 1.05, 2.5, 4.4, 5.7], "optB88-vdW": [-0.67, 1.0, 3.1, 4.9, 6.1], "RPBE": [-0.67, 1.0, 3.0, 4.8, 6.1], "bonds_at_the_saddle": "C–N 1.87 Å", "log10_prefactor": 13.6}, {"step": "NH2* → NH* + H*", "times": "3/8", "rev-vdW-DF2": [-0.92, 0.52, 9.3, 10.0, 10.5], "r²SCAN+rVV10": [-1.03, 0.5, 9.5, 10.1, 10.6], "optB88-vdW": [-0.89, 0.59, 8.5, 9.3, 9.9], "RPBE": [-0.81, 0.62, 8.2, 9.1, 9.7], "bonds_at_the_saddle": "N–H 1.27 Å", "log10_prefactor": 14.5}, {"step": "CH* → C* + H*", "times": "3/4", "rev-vdW-DF2": [-0.01, 1.11, 2.3, 4.2, 5.5], "r²SCAN+rVV10": [-0.03, 1.18, 1.5, 3.5, 4.9], "optB88-vdW": [0.04, 1.17, 1.6, 3.6, 5.0], "RPBE": [0.16, 1.24, 0.9, 3.0, 4.5], "bonds_at_the_saddle": "C–H 1.53 Å", "log10_prefactor": 13.9}, {"step": "NH* → H* + N*", "times": "3/8", "rev-vdW-DF2": [-0.2, 1.16, 2.6, 4.5, 5.9], "r²SCAN+rVV10": [-0.25, 1.21, 2.1, 4.1, 5.5], "optB88-vdW": [-0.2, 1.22, 2.0, 4.0, 5.4], "RPBE": [-0.2, 1.19, 2.4, 4.3, 5.7], "bonds_at_the_saddle": "N–H 1.30 Å", "log10_prefactor": 14.8}, {"step": "C* + O* → CO*", "times": "3/4", "rev-vdW-DF2": [1.73, 2.56, -13.8, -9.0, -5.7], "r²SCAN+rVV10": [1.88, 2.79, -16.1, -11.0, -7.4], "optB88-vdW": [1.71, 2.54, -13.5, -8.8, -5.5], "RPBE": [1.4, 2.42, -12.3, -7.8, -4.7], "bonds_at_the_saddle": "C–O 1.88 Å", "log10_prefactor": 13.5}, {"step": "CO* + O* → CO2*", "times": "3/4", "rev-vdW-DF2": [1.47, 1.74, -5.9, -2.7, -0.4], "r²SCAN+rVV10": [1.56, 1.86, -7.2, -3.8, -1.3], "optB88-vdW": [1.51, 1.76, -6.1, -2.8, -0.5], "RPBE": [1.58, 1.77, -6.2, -2.9, -0.6], "bonds_at_the_saddle": "C–O 1.66 Å", "log10_prefactor": 12.6}, {"step": "CO2* → CO2(g)", "times": "3/4", "rev-vdW-DF2": [1.55, 1.55, 0.1, 3.0, 5.0], "r²SCAN+rVV10": [1.77, 1.77, -2.2, 1.0, 3.3], "optB88-vdW": [1.54, 1.54, 0.2, 3.1, 5.1], "RPBE": [0.58, 0.58, 10.5, 11.6, 12.3], "log10_prefactor": 16.7}, {"step": "2 N* → N2*", "times": "3/8", "rev-vdW-DF2": [1.97, 2.59, -13.7, -8.9, -5.6], "r²SCAN+rVV10": [2.1, 2.78, -15.8, -10.7, -7.0], "optB88-vdW": [2.07, 2.63, -14.1, -9.3, -5.8], "RPBE": [2.01, 2.6, -13.8, -9.0, -5.6], "bonds_at_the_saddle": "N–N 1.82 Å", "log10_prefactor": 13.8}, {"step": "N2* → N2(g)", "times": "3/8", "rev-vdW-DF2": [1.61, 1.61, -0.6, 2.4, 4.4], "r²SCAN+rVV10": [1.8, 1.8, -2.6, 0.7, 3.0], "optB88-vdW": [1.5, 1.5, 0.6, 3.3, 5.2], "RPBE": [0.78, 0.78, 8.3, 9.7, 10.6], "log10_prefactor": 16.5}, {"step": "H* + O* → OH*", "times": "1/2", "values": "as above"}, {"step": "OH* + H* → H2O*", "times": "1/2", "rev-vdW-DF2": [1.43, 1.81, -5.2, -1.9, 0.5], "r²SCAN+rVV10": [1.58, 1.95, -6.7, -3.1, -0.6], "optB88-vdW": [1.45, 1.86, -5.7, -2.3, 0.1], "RPBE": [1.17, 1.71, -4.2, -1.0, 1.2], "bonds_at_the_saddle": "O–H 1.19 Å", "log10_prefactor": 14.0}, {"step": "H2O* → H2O(g)", "times": "1/2", "rev-vdW-DF2": [0.68, 0.68, 8.4, 9.4, 10.2], "r²SCAN+rVV10": [0.79, 0.79, 7.2, 8.5, 9.3], "optB88-vdW": [0.69, 0.69, 8.3, 9.4, 10.1], "RPBE": [0.29, 0.29, 12.5, 12.9, 13.1], "log10_prefactor": 15.4}]}]}, "competing_reactions": {"fastest_steps_of_each_reactant_and_ligand": {"MoO2I2*": [{"step": "MoO2I2* → MoO2* + 2 I*, with no saddle by assumption", "note": "Many starts of MoO2I2* fell apart as they relaxed on the learned potential PET-MAD, so the simulation lets it split and rejoin with no saddle, beside any path that has one. DFT didn't test that.", "reaction_energy_eV": {"rev-vdW-DF2": -0.54, "r²SCAN+rVV10": -0.49, "optB88-vdW": -0.56, "RPBE": -0.6}}, {"step": "MoO2I2* → MoO2I* + I*", "values": "as above"}, {"step": "MoO2I2* → MoOI2* + O*", "rev-vdW-DF2": [-0.27, 0.42, 8.5, 9.2, 9.8], "r²SCAN+rVV10": [-0.24, 0.45, 8.2, 9.0, 9.6], "optB88-vdW": [-0.32, 0.4, 8.7, 9.4, 10.0], "RPBE": [-0.33, 0.38, 8.9, 9.6, 10.1], "bonds_at_the_saddle": "Mo–O 2.69 Å", "log10_prefactor": 12.9}, {"step": "MoO2I2* → MoO2I2(g)", "rev-vdW-DF2": [6.28, 6.28, -47.5, -35.9, -27.9], "r²SCAN+rVV10": [7.0, 7.0, -55.2, -42.3, -33.3], "optB88-vdW": [6.14, 6.14, -46.0, -34.7, -26.9], "RPBE": [4.01, 4.01, -23.3, -16.0, -10.9], "log10_prefactor": 19.3}], "(CH3)2NNH2*": [{"step": "(CH3)2NNH2* → N(CH3)2* + NH2*", "values": "as above"}, {"step": "(CH3)2NNH2* → CH3N(CH2)NH2* + H*", "rev-vdW-DF2": [-0.79, 0.5, 8.8, 9.4, 9.9], "r²SCAN+rVV10": [-0.89, 0.52, 8.5, 9.3, 9.8], "optB88-vdW": [-0.68, 0.58, 7.9, 8.7, 9.3], "RPBE": [-0.56, 0.63, 7.3, 8.2, 8.9], "bonds_at_the_saddle": "C–H 1.43 Å", "log10_prefactor": 13.8}, {"step": "(CH3)2NNH2* → (CH3)2NNH2(g)", "rev-vdW-DF2": [1.78, 1.78, -0.2, 3.0, 5.1], "r²SCAN+rVV10": [1.97, 1.97, -2.2, 1.3, 3.7], "optB88-vdW": [1.8, 1.8, -0.4, 2.7, 4.9], "RPBE": [0.61, 0.61, 12.3, 13.1, 13.1], "log10_prefactor": 18.6}]}, "the_precursor_alone": {"about": "One dose and purge of the precursor on the clean face at 400 °C, in rev-vdW-DF2's simulation.", "gases_given_off_less_taken_up_per_nm2": {"MoO2I2(g)": -11, "MoOI3(g)": 7.0, "I2(g)": 0.067, "MoOI2(g)": 0.014}, "left_on_each_nm2": {"O*": 14}, "doubt": "For its gases to leave at 400 °C, the model's crowding has to weaken their binding: MoOI3's by at least 4.2 eV. On a real face they may stay, or react in another way.", "one_of_its_routes": "MoO2I2(g) → 1/3 Mo(s) + 2/3 MoOI3(g) + 4/3 O*", "steps": [{"step": "MoO2I2(g) → MoO2I2*", "values": "as above"}, {"step": "MoO2I2* → MoOI2* + O*", "times": "2/3", "values": "as above"}, {"step": "MoO2I2* → MoO2* + 2 I*, with no saddle by assumption", "times": "1/3", "values": "as above"}, {"step": "MoOI2* + I* → MoOI3*", "times": "2/3", "rev-vdW-DF2": [0.24, 0.45, 7.8, 8.6, 9.2], "r²SCAN+rVV10": [0.24, 0.51, 7.1, 8.1, 8.7], "optB88-vdW": [0.25, 0.44, 7.9, 8.7, 9.3], "RPBE": [0.32, 0.48, 7.4, 8.3, 9.0], "bonds_at_the_saddle": "Mo–I 3.12 Å", "log10_prefactor": 12.5}, {"step": "MoOI3* → MoOI3(g)", "times": "2/3", "rev-vdW-DF2": [6.97, 6.97, -54.2, -41.4, -32.4], "r²SCAN+rVV10": [7.53, 7.53, -60.1, -46.3, -36.6], "optB88-vdW": [6.79, 6.79, -52.3, -39.8, -31.1], "RPBE": [4.58, 4.58, -28.7, -20.4, -14.5], "log10_prefactor": 19.9}, {"step": "MoO2* → MoO* + O*", "times": "1/3", "values": "as above"}, {"step": "MoO* → Mo(s) + O*, as at a kink, with no saddle by assumption", "times": "1/3", "values": "as above"}]}, "by_thermodynamics": {"about": "Each reactant's most favourable overall reaction by itself or with the film, whatever its rate, among the calculated solids and this network's gases, by rev-vdW-DF2's free energy at 300 °C.", "MoO2I2": {"reaction": "Mo(s) + MoO2I2(g) → MoI2(s) + MoO2(s)", "electronic energy, and free energy at 200, 300 and 400 °C with each gas at 1 bar, in eV": {"rev-vdW-DF2": [-2.69, -1.48, -1.24, -1.01], "r²SCAN+rVV10": [-3.13, -1.92, -1.68, -1.45], "optB88-vdW": [-2.95, -1.74, -1.5, -1.27], "RPBE": [-0.73, 0.47, 0.71, 0.95]}, "agreement": "The functionals disagree on the sign at 300 °C, where they differ by up to 2.39 eV, or 186% of its mean size."}, "(CH3)2NNH2": {"reaction": "8 Mo(s) + (CH3)2NNH2(g) → 2 Mo2C(s) + 2 Mo2N(s) + 4 H2(g)", "electronic energy, and free energy at 200, 300 and 400 °C with each gas at 1 bar, in eV": {"rev-vdW-DF2": [-3.04, -5.58, -5.91, -6.26], "r²SCAN+rVV10": [-2.55, -5.09, -5.43, -5.77], "optB88-vdW": [-3.06, -5.6, -5.93, -6.28], "RPBE": [-1.41, -3.95, -4.28, -4.63]}, "agreement": "The functionals agree on the sign at 300 °C, where they differ by up to 1.65 eV, or 31% of its mean size."}}, "decomposition_in_the_gas": {"method": "Single points in Gaussian bases in our DFT code, on PBE0-D3(BJ) structures, for the single steps that a search with the learned potential OrbMol-v2 found likeliest. Saddles have transition-state theory's rates, and bonds that break without one a ceiling, from rejoining at every collision. The rates are for 10 Pa of the vapour in 100 Pa of N2, and are forward ones alone, so less is lost where the products rejoin. Surfaces, chains and routes of several steps aren't counted, and can be far faster. Against 5 measured rates of silanes' and aluminium alkyls' eliminations at high pressure, the rates were off by a mean factor of 18.1 in ωB97M-V, 19.8 in PBE0-D3(BJ) and 86.0 in r²SCAN-D4. As free-energy barriers, in ωB97M-V, 8 differences between them of over 0.2 eV (0.68 on average) were 29% off, and 100% had the right sign. So ωB97M-V missed our pass mark (tenfold, with differences under 50% off and 85% right in sign). No transition metal's rate was checked, nor the slowing at low pressure. These rates aren't in the simulation.", "MoO2I2": {"fastest_at_400_°C": "MoO2I2 → MoO2I + I", "log10 of a ceiling on the calculated channels' forward rate per second at 200, 300 and 400 °C": {"ωB97M-V": [-12.8, -8.4, -5.3], "PBE0-D3(BJ)": [-15.4, -10.5, -7.0], "r²SCAN-D4": [-16.6, -11.4, -7.8], "ωB97M(2)": [-16.1, -11.0, -7.5], "CCSD(T)": [-15.3, -10.3, -6.9]}}, "(CH3)2NNH2": {"fastest_at_400_°C": "(CH3)2NNH2 → N(CH3)2 + NH2", "log10 of a ceiling on the calculated channels' forward rate per second at 200, 300 and 400 °C": {"ωB97M-V": [-9.6, -4.9, -1.7], "PBE0-D3(BJ)": [-8.5, -4.0, -1.1], "r²SCAN-D4": [-6.3, -2.5, 0.1], "ωB97M(2)": [-10.2, -5.3, -2.0], "CCSD(T)": [-9.4, -4.7, -1.6]}}}}, "simulated_growth": {"about": "Simulated every 25 °C. Growth is the metal's atoms a nm² in the last cycle, and counts from 0.15. It's unlimited, as in chemical vapour deposition, if it's over 30 or if a dose of the precursor by itself still deposits over a quarter as much after 200 to 1,900 s of it, on the shared steps, which lack any traps or routes that this cycle's add. That deposit may then still be changing, by tenfold or more. What one reactant deposits otherwise is named at about that share, and etching is a net loss of the metal. Such rates assume an endless supply of gas. Self-limited growth needn't be saturated, since the cycle may clear the residues that stop a reactant by itself. A window is where growth is self-limited, the metal's share of the deposit is within 9 at.% of the film's, the precursor doesn't go on depositing with its residues, and no foreign solid is named. One is named only if it's favoured at the end of every dose (in unlimited growth, of the precursor's), among the elements and the incomplete set of compounds, nearly all binary, that were calculated. The face also has to hold over one atom a nm² of each of its foreign elements, even if only in whole ligands, so a solid may be favoured within a window too. Of several, the one that gains most for each of its atoms is named, though another may be more stable. All four functionals put every checked deposition from a halide, a carbonyl or RuO4 too far uphill, by about half of its enthalpy's mean size, so a lack of growth, or etching, may be false even where they agree.", "doubt": "In rev-vdW-DF2 MoO2I2's dose is over 10,000 times its vapour pressure at 50 to 75 °C, so it would probably just condense there. The model doesn't let it, so any growth there may be false. Near or below the simulated amounts of O*, DFT's layers rebuild the face or react, so their saturation is unsure, and a real face may go on reacting.", "rev-vdW-DF2": {"outcomes": {"50 °C": "no growth of Mo, with solid MoO2 favoured", "75 to 275 °C": "no growth of Mo", "300 to 650 °C": "no growth of Mo, with solid MoO2 favoured"}, "°C": [100, 150, 200, 250, 300, 350, 400], "Mo in a cycle": [0, 0, 0.007, 0, 0, 0, 0], "Mo from the precursor alone": [0, 0, 0, 0, 0.0086, 0, 0], "at_400_°C_where_the_cycles_give_no_growth": {"left_on_each_nm2": {"O*": 14}}}, "r²SCAN+rVV10": {"outcomes": {"50 to 125 °C": "no growth of Mo, with solid MoO2 favoured", "150 to 300 °C": "no growth of Mo", "325 to 650 °C": "no growth of Mo, with solid MoO2 favoured"}, "°C": [100, 150, 200, 250, 300, 350, 400], "Mo in a cycle": [0, 0, 0, 0.0089, 0, 0, 0], "Mo from the precursor alone": [0, 0, 0, 0.027, 0, 0, 0], "still_changing_in_the_last_cycle": "275 °C", "at_400_°C_where_the_cycles_give_no_growth": {"left_on_each_nm2": {"O*": 14, "N*": 0.31}, "most_limiting_step": "The face is still slowly filling with O, of which the doses remove less than they bring."}}, "optB88-vdW": {"outcomes": {"50 to 125 °C": "no growth of Mo, with solid MoO2 favoured", "150 to 225 °C": "no growth of Mo", "250 to 275 °C": "no growth of Mo, with solid C favoured", "300 to 650 °C": "no growth of Mo, with solid MoO2 favoured"}, "°C": [100, 150, 200, 250, 300, 350, 400], "Mo in a cycle": [0, 0, 0.013, 0, 0, 0, 0], "Mo from the precursor alone": [0, 0, 0.012, 0.025, 0, 0, 0], "still_changing_in_the_last_cycle": "225 °C", "at_400_°C_where_the_cycles_give_no_growth": {"left_on_each_nm2": {"O*": 14}, "most_limiting_step": "The face is still slowly filling with O, of which the doses remove less than they bring."}}, "RPBE": {"outcomes": {"50 to 650 °C": "no growth of Mo"}, "°C": [100, 150, 200, 250, 300, 350, 400], "Mo in a cycle": [0, 0, 0, 0, 0, 0, 0], "Mo from the precursor alone": [0, 0, 0, 0, 0, 0, 0], "at_400_°C_where_the_cycles_give_no_growth": {"left_on_each_nm2": {"O*": 14}}}, "rev-vdW-DF2, if every adsorbate crowds every other": {"50 °C": "no growth of Mo, with solid MoO2 favoured", "75 to 250 °C": "no growth of Mo", "275 to 650 °C": "no growth of Mo, with solid MoO2 favoured"}, "rev-vdW-DF2, if a metal atom can join or leave the film with one halogen, as at a kink": {"50 °C": "no growth of Mo, with solid MoO2 favoured", "75 to 250 °C": "no growth of Mo", "275 to 650 °C": "no growth of Mo, with solid MoO2 favoured"}}, "one_simulated_cycle": {"about": "Cycle 100 of rev-vdW-DF2's simulation at 400 °C, on each nm². Only the largest amounts are given.", "doses": [{"dose": "MoO2I2", "gases_given_off_less_taken_up": {}, "left_after_its_purge": {"O*": 14}}, {"dose": "(CH3)2NNH2", "gases_given_off_less_taken_up": {}, "left_after_its_purge": {"O*": 14}}]}, "simulated_window_up_to_400_°C": {"rev-vdW-DF2": "none", "r²SCAN+rVV10": "none", "optB88-vdW": "none", "RPBE": "none", "agreement": "No functional has one.", "rev-vdW-DF2, if every adsorbate crowds every other": "none", "rev-vdW-DF2, if the steps whose tops weren't found have no barrier": "none", "rev-vdW-DF2, if a metal atom can join or leave the film with one halogen, as at a kink": "none"}}